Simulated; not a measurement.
{"formula": "CaLaPd2Pt6B2", "space_group": "P6/mmm", "property": "Bader charges", "method": {"name": "r²SCAN, with Bader's analysis of the density", "program": "our DFT code", "known_error": "In our tests on over 100 crystals, our DFT code's and VASP's mean charges of an element differed by 0.01 e in the median, and by about 0.3 e at most, in perchlorates, where our DFT code's match a calculation with all the electrons."}, "notes": ["A Bader charge is not an oxidation state: in a salt it's usually smaller, and in an alloy it also counts how the atoms share the space.", "Our own script averages the atoms' charges, and gives any maximum of the density on a bond between two like atoms of a non-metal or metalloid to those atoms.", "Electrons between the atoms, as in an electride, count as an atom's unless the density has a maximum there.", "The values leave out spin–orbit coupling."], "structure": {"cell": {"a": 5.487, "c": 7.627}, "sites": [["Ca", "1a", 0, 0, 0], ["La", "1b", 0, 0, 0.5], ["Pd", "2c", "1/3", "2/3", 0], ["Pt", "6i", 0.5, 0, 0.2997], ["B", "2d", "1/3", "2/3", 0.5]], "relaxed_in": "r²SCAN", "starting_structure": "a calculated one from the Open Quantum Materials Database"}, "values": {"mean_charges_e": {"Ca": 1.49, "La": 1.74, "Pd": -0.27, "Pt": -0.56, "B": 0.33}, "mean_basin_volumes_Å3": {"Ca": 14.3, "La": 18.6, "Pd": 18.9, "Pt": 19.3, "B": 6.2}}, "ground_state": {"method": "r²SCAN", "program": "our DFT code", "energy_above_hull_meV_per_atom": 33, "magnetic_order": "none"}, "run_times": {"this_property": ["Our DFT code, r²SCAN single point with Bader charges (12 atoms, 567 k-points): 66 s on 4 vCPUs (Intel Xeon)."]}}